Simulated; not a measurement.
{"formula": "NiCoGeO4", "space_group": "P4_122", "property": "Bader charges", "method": {"name": "r²SCAN+U (U = 2.4 eV on Ni and 2.3 eV on Co), with Bader's analysis of the density", "program": "our DFT code", "known_error": "In our tests on over 100 crystals, our DFT code's and VASP's mean charges of an element differed by 0.01 e in the median, and by about 0.3 e at most, in perchlorates, where our DFT code's match a calculation with all the electrons."}, "notes": ["A Bader charge is not an oxidation state: in a salt it's usually smaller, and in an alloy it also counts how the atoms share the space.", "Our own script averages the atoms' charges, and gives any maximum of the density on a bond between two like atoms of a non-metal or metalloid to those atoms.", "The remaining notes are on the crystal's structure and ground state.", "In our tests on oxides, the gap in r²SCAN with a U missed measured ones by 0.5 eV on average, and was about as often too wide as too narrow.", "r²SCAN+U can choose the wrong magnetic order, or give one to a crystal that really has none."], "structure": {"cell": {"a": 5.908, "c": 8.252}, "sites": [["Ni", "4a", 0, 0.2517, 0], ["Co", "4c", 0.2478, 0.2478, 0.375], ["Ge", "4b", 0.5, 0.2471, 0], ["O", "8d", 0.0345, 0.2677, 0.7502], ["O", "8d", 0.2686, 0.4805, 0.9813]], "relaxed_in": "r²SCAN+U (U = 2.4 eV on Ni and 2.3 eV on Co)", "starting_structure": "a guess, made by putting other elements into another crystal's structure, and relaxing or resizing it with learned potentials"}, "values": {"mean_charges_e": {"Ni": 1.31, "Co": 1.38, "Ge": 2.51, "O": -1.3}, "mean_basin_volumes_Å3": {"Ni": 8.7, "Co": 11.2, "Ge": 6.1, "O": 11.5}}, "ground_state": {"method": "r²SCAN+U", "program": "our DFT code", "energy_above_hull_meV_per_atom": 0, "magnetic_order": "antiferromagnetic"}, "run_times": {"this_property": ["Our DFT code, r²SCAN+U single point with Bader charges (56 atoms, 96 k-points, spin-polarised): 1.9 min on 16 vCPUs (Intel Xeon)."]}}